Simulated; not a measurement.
{"formula": "CoV3O8", "space_group": "P1", "property": "refractive index and optical absorption", "method": {"name": "r²SCAN+U by independent particles, moved to HSE06's gap, without excitons, local fields, phonons or spin–orbit coupling", "program": "dft", "known_error": "We have no test on magnets, and in our tests on 54 other crystals with direct gaps over 1.2 eV, it missed the refractive index measured below the gap by 3% on average."}, "notes": ["HSE06 can hold up moments and open a false gap in a compound that is really a metal, as many with one d electron or a mixed valence are.", "The onsets share the error of HSE06's gap. In our tests on 44 magnetic insulators of 3d metals, HSE06 missed the measured gap, mostly an edge of absorption, by 0.7 eV on average, and was usually too wide.", "The remaining notes are on the crystal's structure and ground state.", "In our tests on oxides, the gap in r²SCAN with a U missed measured ones by 0.5 eV on average, and was about as often too wide as too narrow.", "r²SCAN+U can choose the wrong magnetic order, or give one to a crystal that really has none."], "caution": "Some of these results are doubtful; see the notes after them.", "values": {"refractive_index_at_long_wavelengths": 1.87, "electronic_permittivity": 3.5, "refractive_index_at_589_nm": 2.06, "refractive_index_at_589_nm_by_polarisation": {"at 40° from c": 2.03, "at 42° from b": 2.07, "at 12° from a": 2.08}, "birefringence_at_long_wavelengths": 0.034, "birefringence_at_589_nm": 0.058, "abbe_number": null, "onset_of_direct_absorption_at_1_per_μm_eV": 2.29, "onset_above_band_gap_eV": 0.08, "onset_of_direct_absorption_at_10_per_μm_eV": 2.6, "direct_absorption_at_589_nm_per_μm": 0, "efficiency_of_an_ideal_solar_cell_0.5_μm_thick_by_direct_absorption_percent": 13.5}, "structure": {"cell": {"a": 5.773, "b": 5.72, "c": 7.887, "alpha": 89.59, "beta": 89.69, "gamma": 89.62}, "sites": [["Co", "1a", 0, 0, 0], ["V", "1a", 0.0093, 0.5026, 0.7467], ["V", "1a", 0.4973, 0.9346, 0.2516], ["V", "1a", 0.5101, 0.4319, 0.4993], ["O", "1a", 0.0185, 0.772, 0.8229], ["O", "1a", 0.034, 0.3064, 0.901], ["O", "1a", 0.2367, 0.4649, 0.5965], ["O", "1a", 0.2349, 0.9484, 0.1676], ["O", "1a", 0.5204, 0.1483, 0.4122], ["O", "1a", 0.5418, 0.6545, 0.3458], ["O", "1a", 0.6998, 0.9797, 0.1059], ["O", "1a", 0.7432, 0.4595, 0.6409]], "relaxed_in": "r²SCAN+U (U = 2.3 eV on Co and 1 eV on V)", "starting_structure": "a calculated one from the Materials Project"}, "ground_state": {"method": "r²SCAN+U", "program": "dft", "energy_above_hull_meV_per_atom": 78, "magnetic_order": "antiferromagnetic"}, "notes_on_the_results": {"notes": ["Every transition is moved up by 1.36 eV, which makes the least direct gap 2.25 eV, as in HSE06. The band gap in HSE06 is 2.21 eV, and without phonons nothing is absorbed between the two.", "The transition across r²SCAN+U's least direct gap is forbidden or nearly so: its Kane energy 2|p|²/m is under 0.01 eV. No transition at that point up to 3.0 eV higher has a mean Kane energy of 1 eV.", "The polarisations' onsets lie close together: their spread, from where one reaches 1 per μm to where all do, is 0.02 eV.", "Up to 9 eV, the mean ε₂, smoothed by 0.1 eV, has peaks of 2.3 at 2.9 eV, 2.1 at 4.5 eV and 3.9 at 5.7 eV.", "The mean index rises by 0.5335 from 656 to 486 nm, for an Abbe number of 2.0, which doesn't count, since the crystal absorbs at or near those wavelengths.", "Sunlight (AM1.5G) offers 10.5 mA/cm² above the band gap of 2.21 eV, of which a film 500 nm thick on a mirror, with no reflection at its front, absorbs 7.7. With only the radiative loss of a perfect absorber with that gap, a film's efficiency would be 13.5%. That is as uncertain as the absorption near the edge.", "The shift exceeds the gap that it corrects, so the strength of the absorption near the edge is uncertain. Where that absorption is strong, the index is uncertain too, even at long wavelengths. In a magnet one shift for all transitions is crude, and those within an ion's own shell, which colour many such crystals, are missing.", "The remaining notes are on the crystal's structure and ground state.", "The crystal's relaxation moved far from the starting structure.", "The crystal lies 78 meV per atom above another structure of this formula, one from the Materials Project in space group Iba2.", "In rougher runs, whose k-points may differ, another magnetic order lies only 3.5 meV per magnetic atom above the one that is given, and has a gap in r²SCAN+U that is about 0.5 eV narrower."]}, "run_times": {"this_property": ["HSE06 single point with band energies (24 atoms, 16 k-points, bands at 1 k-point, spin-polarised): 52 s on 32 vCPUs (Intel Xeon).", "r²SCAN+U single point with independent-particle optics (24 atoms, 90 k-points, 242 bands, k·p interpolation between the k-points, spin-polarised): 2.4 min on 16 vCPUs (AMD EPYC).", "r²SCAN+U single point with independent-particle optics (24 atoms, 90 k-points, 1 k-point for the optics, 75 empty bands, spin-polarised): 2.1 min on 16 vCPUs (AMD EPYC).", "Together these used 1.7 vCPU-hours."]}}